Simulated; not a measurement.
{"formula": "Ca3Pd2Au2", "space_group": "C2/m", "property": "relaxed structure and formation energy", "method": {"name": "r²SCAN", "program": "dft", "known_error": "On alloys and other crystals with few anions or none in our tests, it missed measured formation enthalpies by 0.05 eV per atom and volumes by 1.5% on average. Its competing phases and elements may have used any of our builds. Put on one zero, their energies agreed within 0.13 meV per atom in nine of ten, but about one magnetic run in fifty ended in another state."}, "notes": ["A learned potential took the relaxation's first steps, and DFT finished it. No distortion of lower symmetry was looked for, except any that an order of spins or orbitals brings, so the crystal may be unstable against one.", "The values with spin–orbit coupling rest on a further run, with no atom moved. All the others leave it out.", "The hull is built from a list of measured and predicted phases of these elements, in the same method. Most of those were relaxed by a learned potential and then loosely by DFT, which in a few left the potential's cell as it was.", "In our tests the cohesive energies of 22 transition metals missed by 0.4 eV per atom on average, and a compound carries its elements' errors in proportion.", "The states at the Fermi level are averaged over about 0.1 eV.", "A label such as Ca1 counts that element's sites, in the structure's order.", "The formation energy is relative to fcc Ca, fcc Pd (ferromagnetic in r²SCAN, unlike the real metal; the moments lower that metal by about 10 meV per Pd atom) and fcc Au.", "Our list of phases has no other structure of this formula, so none was compared."], "values": {"formation_energy_eV_per_atom": -0.685, "energy_above_hull_meV_per_atom": 109, "cohesive_energy_eV_per_atom": 3.73, "band_gap_eV": 0.0, "states_at_fermi_level_per_eV_per_atom": 0.39, "unenhanced_sommerfeld_coefficient_mJ_per_K2_per_mol_of_atoms": 0.92, "density_g_per_cm3": 7.76, "volume_Å3_per_atom": 22.22, "magnetic_order": "none", "formation_energy_with_spin_orbit_eV_per_atom": -0.681, "band_gap_with_spin_orbit_eV": 0.0, "states_at_fermi_level_with_spin_orbit_per_eV_per_atom": 0.41, "dimensions_of_bonding": 3, "is_polar": false, "nearest_neighbours_Å": {"Pd–Pd": 2.66, "Ca–Pd": 2.78, "Pd–Au": 2.87}, "neighbours": {"Ca1": "2 Pd at 2.78 Å (180° apart), 6 Au (4 at 3.07 and 2 at 3.15 Å) and 4 Ca at 3.59 Å [distorted cuboctahedron]", "Ca2": "5 Pd (1 at 2.83, 2 at 3.02 and 2 at 3.05 Å), 5 Au at 3.23 to 3.79 Å and 5 Ca (1 at 3.45, 2 at 3.59 and 2 at 3.73 Å)", "Pd": "1 Pd at 2.66 Å, 6 Ca at 2.78 to 3.05 Å and 2 Au at 2.87 Å", "Au": "2 Pd at 2.87 Å, 2 Au at 3.05 Å and 8 Ca at 3.07 to 3.79 Å"}, "lowest_mixture_of_other_formulas": [{"formula": "CaAu", "space_group": "P2_1/m", "share_of_atoms": 0.571, "formation_energy_eV_per_atom": -0.853, "structure_is_by_analogy": true}, {"formula": "CaPd2", "space_group": "Fd-3m", "share_of_atoms": 0.429, "formation_energy_eV_per_atom": -0.716, "structure_is_from": "the Materials Project"}], "energy_above_that_mixture_meV_per_atom": 109}, "structure": {"cell": {"a": 9.977, "b": 4.22, "c": 7.396, "beta": 92.61}, "sites": [["Ca", "2a", 0, 0, 0], ["Ca", "4i", 0.3674, 0, 0.6419], ["Pd", "4i", 0.0834, 0, 0.6458], ["Au", "4i", 0.3043, 0, 0.133]], "relaxed_in": "r²SCAN", "before_relaxation": {"source": "a calculated one from the Alexandria database", "space_group": "C2/m", "cell": {"a": 10.061, "b": 4.266, "c": 7.455, "beta": 92.62}, "sites": [["Ca", "2a", 0, 0, 0], ["Ca", "4i", 0.368, 0, 0.6421], ["Pd", "4i", 0.0836, 0, 0.6451], ["Au", "4i", 0.3042, 0, 0.1331]]}}, "notes_on_the_results": {"notes": ["No lower state came from starting with parallel spins."]}, "run_times": {"relaxation_and_ground_state": ["The learned potential PET-MAD, first guess at the structure, which DFT may not use (7 atoms): 12 s on 4 vCPUs (AMD EPYC).", "r²SCAN single point, 4 runs (7 atoms): from 9 s (240 k-points, light settings) to 21 s (240 k-points, spin-polarised, light settings) on 4 vCPUs (Intel Xeon), summing to 59 s.", "r²SCAN single point (7 atoms, 576 k-points): 9 s on 16 vCPUs (AMD EPYC).", "r²SCAN relaxation, 2 runs (7 atoms): 14 s (240 k-points, 5 steps) and 21 s (576 k-points, 4 steps) on 16 vCPUs (Intel Xeon).", "r²SCAN single point with band energies (7 atoms, 288 k-points, bands at 424 k-points): 7 s on 16 vCPUs (AMD EPYC).", "r²SCAN single point with density of states (7 atoms, 144 k-points, 1,152-point k-mesh for the density of states): 13 s on 16 vCPUs (Intel Xeon).", "r²SCAN+SOC single point with density of states (7 atoms, 144 k-points, 1,152-point k-mesh for the density of states): 22 s on 16 vCPUs (AMD EPYC).", "Together these used 28 vCPU-minutes."]}}